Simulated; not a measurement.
{"formula": "Cs2Pt", "space_group": "P6_3/mmc", "property": "band gap under pressure", "method": {"name": "r²SCAN, from cells of slightly less and more volume with the shape and atoms relaxed, at 0 K", "program": "dft", "known_error": "In our tests of r²SCAN on nine mostly stiff crystals without moments, the gap's dE/d ln V was on average 1.0 eV from the measured one and its dE/dP 7 meV per GPa, though a soft crystal's error per GPa can be many times that."}, "notes": ["The slopes leave out spin–orbit coupling, which can change them.", "The remaining notes are on the crystal's structure and ground state.", "A real form can lie above another if it is made at high pressure or temperature. DFT can also misrank two forms, as r²SCAN puts rutile above anatase, and hcp Co above bcc.", "In an intermetallic compound, boride, carbide or silicide of a transition metal, the gap in r²SCAN can be too wide as well as too narrow.", "With spin–orbit coupling a gap in r²SCAN is usually too narrow, so it needn't be nearer the real one than the gap without."], "values": {"gap_slope_with_pressure_meV_per_GPa": 70.7, "gap_slope_with_log_volume_eV": -1.11, "least_direct_gap_slope_with_log_volume_eV": -1.2, "hydrostatic_bulk_modulus_GPa": 15.7}, "structure": {"cell": {"a": 5.776, "c": 7.898}, "sites": [["Cs", "2a", 0, 0, 0], ["Cs", "2c", "1/3", "2/3", 0.25], ["Pt", "2d", "1/3", "2/3", 0.75]], "relaxed_in": "r²SCAN", "starting_structure": "a calculated one from the Materials Project"}, "ground_state": {"method": "r²SCAN", "program": "dft", "energy_above_hull_meV_per_atom": 66, "band_gap_eV": 2.04, "band_gap_with_spin_orbit_eV": 1.58, "magnetic_order": "none"}, "notes_on_the_results": {"notes": ["With 2% less and more volume (steps of 0.02 in ln V), and the shape and atoms relaxed, the pressure changes by +0.33 and −0.30 GPa, which is a bulk modulus of 15.7 GPa. Each 1% of volume changes a by 0.18% and c by 0.64%.", "The r²SCAN gap changes by +22 meV when squeezed and by −22 meV when stretched, so dE/d ln V is −1.11 eV and dE/dP is 70.7 meV per GPa.", "The least direct gap changes by +24 meV when squeezed and by −24 meV when stretched, so its dE/d ln V is −1.20 eV and its dE/dP is 76.6 meV per GPa.", "The remaining notes are on the crystal's structure and ground state.", "Another structure of this formula, one from our own calculations in space group Pnma, lies 35 meV per atom below the crystal."]}, "run_times": {"this_property": ["r²SCAN relaxation in a fixed cell, 5 runs (6 atoms, 245 k-points, 1 step): 10 to 11 s each on 4 vCPUs (AMD EPYC), summing to 53 s.", "r²SCAN single point with band energies, 3 runs (6 atoms, 48 k-points, bands at 33 k-points): 9 to 11 s each on 4 vCPUs (AMD EPYC), summing to 30 s.", "Together these used 5.5 vCPU-minutes."]}}